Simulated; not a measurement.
{"formula": "KBe2(BO3)F2", "space_group": "R32", "property": "quasiparticle band gap", "method": {"name": "G₀W₀ from r²SCAN, without phonons or spin–orbit coupling", "program": "dft", "known_error": "In our tests on 11 crystals to which it gave over 7 eV, G₀W₀ from r²SCAN missed the measured band gap by 0.45 eV on average and by up to 0.9, and was too wide in all five oxides and too narrow in three of four fluorides."}, "notes": ["Excitons absorb light below this gap: by some tens of meV in a covalent semiconductor, by up to several tenths of an eV in an oxide, and by 1 to 4 eV where molecular ions or separate groups, such as NO₂⁻ or VO₄³⁻, hold them.", "The DFT code gives the quasiparticle levels, and our own scripts extrapolate them in plane waves and k-points and interpolate them onto a denser mesh of k-points.", "Coordinates of k are in the reciprocal axes of the conventional cell."], "caution": "Some of these results are doubtful; see the notes after them.", "structure": {"cell": {"a": 4.425, "c": 18.535}, "sites": [["K", "3a", 0, 0, 0], ["Be", "6c", 0, 0, 0.1976], ["B", "3b", 0, 0, 0.5], ["O", "9e", 0.6906, 0, 0.5], ["F", "6c", 0, 0, 0.2797]], "relaxed_in": "r²SCAN", "starting_structure": "a measured one from the Crystallography Open Database"}, "values": {"band_gap_eV": 10.14, "gap_type": "direct, or nearly so", "valence_top_at": "Γ", "conduction_bottom_at": "Γ", "least_direct_gap_eV": 10.14, "numerical_error_eV": 0.08, "quasiparticle_weight_at_valence_top": 0.83, "quasiparticle_weight_at_conduction_bottom": 0.9, "gap_between_the_same_states_in_r²SCAN_eV": 6.96, "gap_between_the_same_states_with_bare_exchange_eV": 16.4}, "measured": ["Measured: optical gap 8.45 eV (UV absorption edge).", "Measured: optical gap 8.43 eV (UV absorption edge)."], "ground_state": {"method": "r²SCAN", "program": "dft", "energy_above_hull_meV_per_atom": 0, "band_gap_eV": 6.95, "magnetic_order": "none"}, "notes_on_the_results": {"notes": ["Other k-points, in another valley or along a flat band, lie so near an edge in energy that whether the gap is direct is too close to tell. Taken at face value, the valence band is about as high at the zone-boundary point k = (0, 0, 1.5) as at Γ.", "On 64 k-points, with the screening and the empty bands cut off at 100 eV, G₀W₀'s gap is an unconverged 9.42 eV. Extrapolating the mesh, from 32 and 64 points, changes that by 0.00 eV. Extrapolating the basis, by runs with harder PAW files and cutoffs of up to 400 eV on a coarser mesh, and by a remainder that is fitted to higher cutoffs in small cells, changes it by +0.72 eV. The numerical error is about ±0.08 eV, mostly from the basis.", "Leaving out phonons usually makes so wide a gap wider than the real one, but G₀W₀ itself can fall short here, and the two errors then partly cancel: against measured gaps with the phonons' narrowing removed, G₀W₀ from r²SCAN was 0.3 eV too narrow in MgO and 0.9 in LiF."]}, "run_times": {"this_property": ["G₀W₀@r²SCAN quasiparticle energies with their ground state, 6 runs (9 atoms): from 8 s (4 k-points, 262 bands, 100 eV screening cutoff) to 58 s (4 k-points, 1,930 bands, 400 eV screening cutoff) on 4 vCPUs (Intel Xeon), summing to 3.0 min.", "r²SCAN single point with band energies (9 atoms, 108 k-points, bands at 9 k-points): 9 s on 4 vCPUs (Intel Xeon).", "Together these used 12 vCPU-minutes."]}}